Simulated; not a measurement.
{"series": "Core levels of the products of the adsorption of MoOCl4 on amorphous SiO₂", "what_changes": "how the surface is ended", "about": "These values are gathered from the members' own records, and the series may have further members that aren't given here. A pair of members is compared in the methods that have both. The methods disagree on it if two put it in opposite orders, each by more than any stated margin, and it's otherwise too close to tell if one is within that margin. Signs are counted likewise. A percentage is null where the mean size is within the margin. Agreement between methods doesn't show that they're right.", "quantities": [{"quantity": "Mo 3d5/2 binding energy from the clean face's vacuum level, in eV", "methods_and_checks": ["Plane-wave PAW DFT in VASP 6.6.1, as the difference of total energies with and without a core hole, corrected on a surface for the hole's periodic images. Each functional takes the same structure, which r²SCAN+rVV10 in our DFT code relaxed, mostly from a learned potential's proposal. Each element's binding energies are tied to one measured line, so the functionals' agreement on their size shows little, and it's their changes between members that test them. The runs have a frozen core, and on our test molecules r²SCAN's 2p shifts of Al, Si, P and S were on average 6 to 7% larger than all-electron PySCF's, by up to 0.6 eV, and some metals' were off by as large a share or more. A small shift whose initial- and final-state parts nearly cancel can be off by a larger one. A member with unlike atoms of an element gives the sort that its note names. Unless the quantity names an element, that atom can be of another element from one member to the next, as the one that binds comes first. Outside metals each face has its own zero, its vacuum level, so a change of binding energy between faces includes that of their potentials, and spectra wouldn't show it as it stands. Members can differ in their site and coverage, and their own records have the known errors."], "members": [{"member": "amorphous SiO₂ with 4.1 F per nm²", "note": "3d5/2 of Mo in Cl3MoO, bonded to O and 3 Cl, and to O of the surface; its own record has a doubt; its sort is unchecked against measurements. Its energy was slow to settle, probably as electrons drifted into a level that the hole pulls down, so every functional's value may include some or all of that transfer. Its values, but for PBEsol's, are from a second start, which stops sooner, with less transfer of electrons, and where a transfer is real the first may be the better.", "HSE06": 240.39, "PBEsol": 238.97}, {"member": "dried amorphous SiO₂, with strained, exposed Si and 1.4 free OH per nm²", "note": "3d5/2 of Mo in Cl4MoO, bonded to O and 4 Cl, and to O of the surface; its own record has a doubt; its sort is unchecked against measurements. Its energy was slow to settle, probably as electrons drifted into a level that the hole pulls down, so every functional's value may include some or all of that transfer.", "HSE06": 240.4, "PBEsol": 238.78}]}, {"quantity": "shift from free MoOCl4's Mo bonded to O and 4 Cl, in eV", "methods_and_checks": ["Plane-wave PAW DFT in VASP 6.6.1, as the difference of total energies with and without a core hole, corrected on a surface for the hole's periodic images. Each functional takes the same structure, which r²SCAN+rVV10 in our DFT code relaxed, mostly from a learned potential's proposal. Each element's binding energies are tied to one measured line, so the functionals' agreement on their size shows little, and it's their changes between members that test them. The runs have a frozen core, and on our test molecules r²SCAN's 2p shifts of Al, Si, P and S were on average 6 to 7% larger than all-electron PySCF's, by up to 0.6 eV, and some metals' were off by as large a share or more. A small shift whose initial- and final-state parts nearly cancel can be off by a larger one. A member with unlike atoms of an element gives the sort that its note names. Unless the quantity names an element, that atom can be of another element from one member to the next, as the one that binds comes first. Outside metals each face has its own zero, its vacuum level, so a change of binding energy between faces includes that of their potentials, and spectra wouldn't show it as it stands. Members can differ in their site and coverage, and their own records have the known errors."], "members": [{"member": "amorphous SiO₂ with 4.1 F per nm²", "note": "3d5/2 of Mo in Cl3MoO, bonded to O and 3 Cl, and to O of the surface; counted from free MoOCl4's Mo bonded to O and 4 Cl; its own record has a doubt; its sort is unchecked against measurements. Its energy was slow to settle, probably as electrons drifted into a level that the hole pulls down, so every functional's value may include some or all of that transfer. Its values, but for PBEsol's, are from a second start, which stops sooner, with less transfer of electrons, and where a transfer is real the first may be the better.", "HSE06": -0.4, "PBEsol": -0.56}, {"member": "dried amorphous SiO₂, with strained, exposed Si and 1.4 free OH per nm²", "note": "3d5/2 of Mo in Cl4MoO, bonded to O and 4 Cl, and to O of the surface; counted from free MoOCl4's Mo bonded to O and 4 Cl; its own record has a doubt; its sort is unchecked against measurements. Its energy was slow to settle, probably as electrons drifted into a level that the hole pulls down, so every functional's value may include some or all of that transfer.", "HSE06": -0.39, "PBEsol": -0.75}]}, {"quantity": "Cl 2p3/2 binding energy from the clean face's vacuum level, in eV", "methods_and_checks": ["Plane-wave PAW DFT in VASP 6.6.1, as the difference of total energies with and without a core hole, corrected on a surface for the hole's periodic images. Each functional takes the same structure, which r²SCAN+rVV10 in our DFT code relaxed, mostly from a learned potential's proposal. Each element's binding energies are tied to one measured line, so the functionals' agreement on their size shows little, and it's their changes between members that test them. The runs have a frozen core, and on our test molecules r²SCAN's 2p shifts of Al, Si, P and S were on average 6 to 7% larger than all-electron PySCF's, by up to 0.6 eV, and some metals' were off by as large a share or more. A small shift whose initial- and final-state parts nearly cancel can be off by a larger one. A member with unlike atoms of an element gives the sort that its note names. Unless the quantity names an element, that atom can be of another element from one member to the next, as the one that binds comes first. Outside metals each face has its own zero, its vacuum level, so a change of binding energy between faces includes that of their potentials, and spectra wouldn't show it as it stands. Members can differ in their site and coverage, and their own records have the known errors."], "members": [{"member": "amorphous SiO₂ with 4.1 F per nm²", "note": "2p3/2 of Cl, bonded to Si of the surface; its sort is unchecked against measurements", "r²SCAN": 206.06, "HSE06": 206.07, "PBEsol": 205.97}, {"member": "dried amorphous SiO₂, with strained, exposed Si and 1.4 free OH per nm²", "note": "2p3/2 of Cl in Cl4MoO, bonded to Mo; its sort is unchecked against measurements", "r²SCAN": 204.58, "HSE06": 204.68, "PBEsol": 204.58}], "agreement": {"margin": 0.1, "all methods": {"on_each_member's_sign": {"agree": 2, "disagree": 0}, "on_each_pair's_order": {"agree": 1, "disagree": 0}}, "HSE06 against r²SCAN": {"on_each_member's_sign": {"agree": 2, "disagree": 0}, "on_each_pair's_order": {"agree": 1, "disagree": 0}, "mean_difference": 0.055, "mean_absolute_difference_as_percent_of_the_mean_size": 0.0, "mean_absolute_difference_in_changes_between_members_as_percent_of_their_mean_size": 6.1}, "PBEsol against r²SCAN": {"on_each_member's_sign": {"agree": 2, "disagree": 0}, "on_each_pair's_order": {"agree": 1, "disagree": 0}, "mean_difference": -0.045, "mean_absolute_difference_as_percent_of_the_mean_size": 0.0, "mean_absolute_difference_in_changes_between_members_as_percent_of_their_mean_size": 6.1}}}, {"quantity": "shift from free MoOCl4's Cl bonded to Mo, in eV", "methods_and_checks": ["Plane-wave PAW DFT in VASP 6.6.1, as the difference of total energies with and without a core hole, corrected on a surface for the hole's periodic images. Each functional takes the same structure, which r²SCAN+rVV10 in our DFT code relaxed, mostly from a learned potential's proposal. Each element's binding energies are tied to one measured line, so the functionals' agreement on their size shows little, and it's their changes between members that test them. The runs have a frozen core, and on our test molecules r²SCAN's 2p shifts of Al, Si, P and S were on average 6 to 7% larger than all-electron PySCF's, by up to 0.6 eV, and some metals' were off by as large a share or more. A small shift whose initial- and final-state parts nearly cancel can be off by a larger one. A member with unlike atoms of an element gives the sort that its note names. Unless the quantity names an element, that atom can be of another element from one member to the next, as the one that binds comes first. Outside metals each face has its own zero, its vacuum level, so a change of binding energy between faces includes that of their potentials, and spectra wouldn't show it as it stands. Members can differ in their site and coverage, and their own records have the known errors."], "members": [{"member": "amorphous SiO₂ with 4.1 F per nm²", "note": "2p3/2 of Cl, bonded to Si of the surface; counted from free MoOCl4's Cl bonded to Mo; its sort is unchecked against measurements", "r²SCAN": 0.27, "HSE06": 0.23, "PBEsol": 0.16}, {"member": "dried amorphous SiO₂, with strained, exposed Si and 1.4 free OH per nm²", "note": "2p3/2 of Cl in Cl4MoO, bonded to Mo; counted from free MoOCl4's Cl bonded to Mo; its sort is unchecked against measurements", "r²SCAN": -1.21, "HSE06": -1.16, "PBEsol": -1.23}], "agreement": {"margin": 0.1, "all methods": {"on_each_member's_sign": {"agree": 2, "disagree": 0}, "on_each_pair's_order": {"agree": 1, "disagree": 0}}, "HSE06 against r²SCAN": {"on_each_member's_sign": {"agree": 2, "disagree": 0}, "on_each_pair's_order": {"agree": 1, "disagree": 0}, "mean_difference": 0.005, "mean_absolute_difference_as_percent_of_the_mean_size": 6.1, "mean_absolute_difference_in_changes_between_members_as_percent_of_their_mean_size": 6.1}, "PBEsol against r²SCAN": {"on_each_member's_sign": {"agree": 2, "disagree": 0}, "on_each_pair's_order": {"agree": 1, "disagree": 0}, "mean_difference": -0.065, "mean_absolute_difference_as_percent_of_the_mean_size": 8.8, "mean_absolute_difference_in_changes_between_members_as_percent_of_their_mean_size": 6.1}}}, {"quantity": "O 1s binding energy from the clean face's vacuum level, in eV", "methods_and_checks": ["Plane-wave PAW DFT in VASP 6.6.1, as the difference of total energies with and without a core hole, corrected on a surface for the hole's periodic images. Each functional takes the same structure, which r²SCAN+rVV10 in our DFT code relaxed, mostly from a learned potential's proposal. Each element's binding energies are tied to one measured line, so the functionals' agreement on their size shows little, and it's their changes between members that test them. The runs have a frozen core, and on our test molecules r²SCAN's 2p shifts of Al, Si, P and S were on average 6 to 7% larger than all-electron PySCF's, by up to 0.6 eV, and some metals' were off by as large a share or more. A small shift whose initial- and final-state parts nearly cancel can be off by a larger one. A member with unlike atoms of an element gives the sort that its note names. Unless the quantity names an element, that atom can be of another element from one member to the next, as the one that binds comes first. Outside metals each face has its own zero, its vacuum level, so a change of binding energy between faces includes that of their potentials, and spectra wouldn't show it as it stands. Members can differ in their site and coverage, and their own records have the known errors."], "members": [{"member": "amorphous SiO₂ with 4.1 F per nm²", "note": "1s of O in Cl3MoO, bonded to Mo; its sort is unchecked against measurements", "r²SCAN": 538.42, "HSE06": 538.58, "PBEsol": 538.37}, {"member": "dried amorphous SiO₂, with strained, exposed Si and 1.4 free OH per nm²", "note": "1s of O in Cl4MoO, bonded to Mo, and to Si of the surface; its sort is unchecked against measurements", "r²SCAN": 537.57, "HSE06": 537.64, "PBEsol": 537.58}], "agreement": {"margin": 0.1, "all methods": {"on_each_member's_sign": {"agree": 2, "disagree": 0}, "on_each_pair's_order": {"agree": 1, "disagree": 0}}, "HSE06 against r²SCAN": {"on_each_member's_sign": {"agree": 2, "disagree": 0}, "on_each_pair's_order": {"agree": 1, "disagree": 0}, "mean_difference": 0.115, "mean_absolute_difference_as_percent_of_the_mean_size": 0.0, "mean_absolute_difference_in_changes_between_members_as_percent_of_their_mean_size": 10.6}, "PBEsol against r²SCAN": {"on_each_member's_sign": {"agree": 2, "disagree": 0}, "on_each_pair's_order": {"agree": 1, "disagree": 0}, "mean_difference": -0.02, "mean_absolute_difference_as_percent_of_the_mean_size": 0.0, "mean_absolute_difference_in_changes_between_members_as_percent_of_their_mean_size": 7.1}}}, {"quantity": "shift from free MoOCl4's O bonded to Mo, in eV", "methods_and_checks": ["Plane-wave PAW DFT in VASP 6.6.1, as the difference of total energies with and without a core hole, corrected on a surface for the hole's periodic images. Each functional takes the same structure, which r²SCAN+rVV10 in our DFT code relaxed, mostly from a learned potential's proposal. Each element's binding energies are tied to one measured line, so the functionals' agreement on their size shows little, and it's their changes between members that test them. The runs have a frozen core, and on our test molecules r²SCAN's 2p shifts of Al, Si, P and S were on average 6 to 7% larger than all-electron PySCF's, by up to 0.6 eV, and some metals' were off by as large a share or more. A small shift whose initial- and final-state parts nearly cancel can be off by a larger one. A member with unlike atoms of an element gives the sort that its note names. Unless the quantity names an element, that atom can be of another element from one member to the next, as the one that binds comes first. Outside metals each face has its own zero, its vacuum level, so a change of binding energy between faces includes that of their potentials, and spectra wouldn't show it as it stands. Members can differ in their site and coverage, and their own records have the known errors."], "members": [{"member": "amorphous SiO₂ with 4.1 F per nm²", "note": "1s of O in Cl3MoO, bonded to Mo; counted from free MoOCl4's O bonded to Mo; its sort is unchecked against measurements", "r²SCAN": -0.7, "HSE06": -0.65, "PBEsol": -0.74}, {"member": "dried amorphous SiO₂, with strained, exposed Si and 1.4 free OH per nm²", "note": "1s of O in Cl4MoO, bonded to Mo, and to Si of the surface; counted from free MoOCl4's O bonded to Mo; its sort is unchecked against measurements", "r²SCAN": -1.55, "HSE06": -1.58, "PBEsol": -1.54}], "agreement": {"margin": 0.1, "all methods": {"on_each_member's_sign": {"agree": 2, "disagree": 0}, "on_each_pair's_order": {"agree": 1, "disagree": 0}}, "HSE06 against r²SCAN": {"on_each_member's_sign": {"agree": 2, "disagree": 0}, "on_each_pair's_order": {"agree": 1, "disagree": 0}, "mean_difference": 0.01, "mean_absolute_difference_as_percent_of_the_mean_size": 3.6, "mean_absolute_difference_in_changes_between_members_as_percent_of_their_mean_size": 9.4}, "PBEsol against r²SCAN": {"on_each_member's_sign": {"agree": 2, "disagree": 0}, "on_each_pair's_order": {"agree": 1, "disagree": 0}, "mean_difference": -0.015, "mean_absolute_difference_as_percent_of_the_mean_size": 2.2, "mean_absolute_difference_in_changes_between_members_as_percent_of_their_mean_size": 5.9}}}, {"quantity": "shift from the substrate's own line, of a surface atom that the species has changed, in eV", "methods_and_checks": ["Plane-wave PAW DFT in VASP 6.6.1, as the difference of total energies with and without a core hole, corrected on a surface for the hole's periodic images. Each functional takes the same structure, which r²SCAN+rVV10 in our DFT code relaxed, mostly from a learned potential's proposal. Each element's binding energies are tied to one measured line, so the functionals' agreement on their size shows little, and it's their changes between members that test them. The runs have a frozen core, and on our test molecules r²SCAN's 2p shifts of Al, Si, P and S were on average 6 to 7% larger than all-electron PySCF's, by up to 0.6 eV, and some metals' were off by as large a share or more. A small shift whose initial- and final-state parts nearly cancel can be off by a larger one. A member with unlike atoms of an element gives the sort that its note names. Unless the quantity names an element, that atom can be of another element from one member to the next, as the one that binds comes first. Outside metals each face has its own zero, its vacuum level, so a change of binding energy between faces includes that of their potentials, and spectra wouldn't show it as it stands. Members can differ in their site and coverage, and their own records have the known errors."], "members": [{"member": "amorphous SiO₂ with 4.1 F per nm²", "note": "2p3/2 of surface Si bonded to 3 O, and to Cl of the species; its sort is unchecked against measurements", "r²SCAN": -0.11, "HSE06": -0.1, "PBEsol": -0.13}, {"member": "dried amorphous SiO₂, with strained, exposed Si and 1.4 free OH per nm²", "note": "2p3/2 of surface Si bonded to 3 O, and to O of the species; its sort is unchecked against measurements", "r²SCAN": 0.28, "HSE06": 0.32, "PBEsol": 0.26}], "agreement": {"margin": 0.1, "all methods": {"on_each_member's_sign": {"agree": 1, "disagree": 0, "too_close_to_tell": 1}, "on_each_pair's_order": {"agree": 1, "disagree": 0}}, "HSE06 against r²SCAN": {"on_each_member's_sign": {"agree": 1, "disagree": 0, "too_close_to_tell": 1}, "on_each_pair's_order": {"agree": 1, "disagree": 0}, "mean_difference": 0.025, "mean_absolute_difference_as_percent_of_the_mean_size": 12.8, "mean_absolute_difference_in_changes_between_members_as_percent_of_their_mean_size": 7.7}, "PBEsol against r²SCAN": {"on_each_member's_sign": {"agree": 2, "disagree": 0}, "on_each_pair's_order": {"agree": 1, "disagree": 0}, "mean_difference": -0.02, "mean_absolute_difference_as_percent_of_the_mean_size": 10.3, "mean_absolute_difference_in_changes_between_members_as_percent_of_their_mean_size": 0.0}}}]}